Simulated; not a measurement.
{"formula": "Zr5Ge3", "space_group": "P6_3/mcm", "property": "core-level shift in X-ray photoemission", "of": {"line": "Ge 3d", "reference": "germanium, in space group 227"}, "method": {"name": "r²SCAN without spin–orbit coupling, with a core electron lifted to the Fermi level on one atom in a supercell of 96 atoms, and the valence electrons relaxed (ΔSCF). Our own script subtracts the reference crystal's result", "program": "VASP 6.6.1, with our DFT code and pydefect 0.10.1 for a charged supercell's images", "known_error": "In our tests on 43 lines of metals it missed the measured shifts by 0.3 eV on average, and Pd's and Pt's in intermetallics were about 0.6 too high."}, "notes": ["The reference is counted from its valence band's top, so the shift is higher than it would be from its Fermi level, by up to its gap. The reference's hole is corrected for its periodic images, and that is subtracted with it.", "A positive shift is a higher binding energy than the reference's. The initial-state part is from the level's depth in the ground state, and the screening part is positive where the hole is screened less well than in the reference. Satellites, vibrations and surfaces are left out.", "The level's depth is from the crystal's own cell, and the screening part from two runs of the supercell with the same settings, with the hole and without. There the hole's atom is a species of its own, and the others may have softer PAW files.", "The reference was calculated at its measured structure."], "structure": {"cell": {"a": 8.081, "c": 5.617}, "sites": [["Zr", "4d", "1/3", "2/3", 0], ["Zr", "6g", 0.2544, 0, 0.25], ["Ge", "6g", 0.6125, 0, 0.25]], "relaxed_in": "r²SCAN", "starting_structure": "a calculated one from the Materials Project"}, "values": {"binding_energy_from_the_fermi_level_eV": 28.32, "binding_energy_shift_eV": -1.04, "initial_state_part_eV": -0.84, "screening_part_eV": -0.2, "counted_from": "the Fermi level", "reference_counted_from": "the valence band's top"}, "ground_state": {"method": "r²SCAN", "program": "our DFT code", "energy_above_hull_meV_per_atom": 0, "magnetic_order": "none"}, "run_times": {"this_property": ["Our DFT code, r²SCAN DFPT permittivity and Born charges with their ground state (2 atoms, 9×9×9 k-mesh, 9×9×9 k-mesh for the density and further k-points of its own for the field's response): 6 s on 4 vCPUs (AMD EPYC).", "pydefect, image-charge correction: 3 s on 4 vCPUs (AMD EPYC).", "Its runs, timed or not, include those on its reference."]}}